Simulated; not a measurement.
{"formula": "Rb4Ag3NpBr12", "space_group": "Im-3m", "property": "relaxed structure and formation energy", "method": {"name": "r²SCAN+U (U = 1 eV on Np)", "program": "dft", "known_error": "On 18 oxides and halides of Np and Pu in our tests, each left out of the fit of its elements' energies, it missed measured formation enthalpies by 0.04 eV per atom on average, but, partly against estimated enthalpies, it put some halides 0.05 to 0.27 too low."}, "notes": ["A learned potential took the relaxation's first steps, and DFT finished it. No distortion of lower symmetry was looked for, except any that an order of spins or orbitals brings, so the crystal may be unstable against one.", "The values with spin–orbit coupling rest on a further run, with no atom moved and the spins started along c. All the others leave it out.", "The hull is built from a list of measured and predicted phases of these elements, in the same method. Most of those were relaxed by a learned potential and then loosely by DFT, which in a few left the potential's cell as it was.", "The energies of the metals with a U, and of O₂, F₂ and Cl₂, each have a shift that is fitted to measured formation enthalpies.", "In our tests on halides, partly against estimated enthalpies, the method favoured trivalent Np too much, by up to 0.25 eV per atom, which bears on the energy above the hull.", "The states at the Fermi level are averaged over about 0.1 eV.", "A label such as Br1 counts that element's sites, in the structure's order.", "The formation energy is relative to bcc Rb, fcc Ag, Np's fitted energy and solid Br₂.", "Our list of phases has no other structure of this formula, so none was compared.", "The moments on neptunium are the spins alone, without the orbital moment, which opposes the spin and is usually as large or larger. The real moments on neptunium, and their order, may be quite different, or they may vanish.", "Neptunium has no stable isotope, so this crystal is radioactive.", "The formation energy isn't corrected for spin–orbit coupling.", "r²SCAN+U can choose the wrong magnetic order, or give one to a crystal that really has none."], "caution": "Some of these results are doubtful; see the notes after them.", "structure": {"cell": {"a": 11.087}, "sites": [["Rb", "8c", 0.25, 0.25, 0.25], ["Ag", "6b", 0, 0.5, 0.5], ["Np", "2a", 0, 0, 0], ["Br", "12d", 0.25, 0, 0.5], ["Br", "12e", 0.2466, 0, 0]], "relaxed_in": "r²SCAN+U (U = 1 eV on Np)", "before_relaxation": {"source": "a calculated one from the Alexandria database", "space_group": "Im-3m", "cell": {"a": 11.203}, "sites": [["Rb", "8c", 0.25, 0.25, 0.25], ["Ag", "6b", 0, 0.5, 0.5], ["Np", "2a", 0, 0, 0], ["Br", "12d", 0.25, 0, 0.5], ["Br", "12e", 0.2436, 0, 0]]}}, "values": {"formation_energy_eV_per_atom": -1.363, "energy_above_hull_meV_per_atom": 33, "band_gap_eV": 0.0, "states_at_fermi_level_per_eV_per_atom": 0.17, "unenhanced_sommerfeld_coefficient_mJ_per_K2_per_mol_of_atoms": 0.41, "density_g_per_cm3": 4.54, "volume_Å3_per_atom": 34.07, "magnetic_order": "antiferromagnetic", "kind_of_order_is_decided_in_this_method": false, "net_moment_μB_per_formula_unit": 0.0, "band_gap_with_spin_orbit_eV": 0.0, "states_at_fermi_level_with_spin_orbit_per_eV_per_atom": 0.18, "dimensions_of_bonding": 3, "is_polar": false, "nearest_neighbours_Å": {"Np–Br": 2.73, "Ag–Br": 2.77, "Rb–Br": 3.92}, "neighbours": {"Rb": "12 Br at 3.92 Å [RbBr₁₂ cuboctahedron]", "Ag": "6 Br (4 at 2.77 and 2 at 2.81 Å) [AgBr₆ octahedron]", "Np": "6 Br at 2.73 Å [NpBr₆ octahedron]", "Br1": "2 Ag at 2.77 Å (180° apart) and 4 Rb at 3.92 Å", "Br2": "1 Np at 2.73 Å, 1 Ag at 2.81 Å and 4 Rb at 3.92 Å"}, "lowest_mixture_of_other_formulas": [{"formula": "Rb2NpBr6", "space_group": "P4/mnc", "share_of_atoms": 0.45, "formation_energy_eV_per_atom": -1.866, "structure_is_by_analogy": true}, {"formula": "RbAgBr3", "space_group": "Pm-3m", "share_of_atoms": 0.25, "formation_energy_eV_per_atom": -1.051, "structure_is_from": "the Materials Project"}, {"formula": "AgBr", "space_group": "Fm-3m", "share_of_atoms": 0.15, "formation_energy_eV_per_atom": -0.456, "structure_is_from": "the Materials Project"}, {"formula": "Rb2AgBr3", "space_group": "Pnma", "share_of_atoms": 0.15, "formation_energy_eV_per_atom": -1.496, "structure_is_from": "the Materials Project"}], "energy_above_that_mixture_meV_per_atom": 33}, "notes_on_the_results": {"notes": ["Through its 6 Br, Ag shares corners with 4 Ag (Ag–Br–Ag 180°) and 2 Np. Through its 6 Br, Np shares corners with 6 Ag. That count leaves out Rb.", "The magnetic order is undecided, since the lowest states are too close to rank with confidence. The spins lie 9.6 Å or more apart and hardly couple, so they would be paramagnetic at all but the lowest temperatures.", "Occupations of the f shells' natural orbitals, out of 1 for each spin, with U = 1 eV on Np: Np, majority 1.00 × 3, 0.18 × 3, 0.00 and minority 0.10 × 3, 0.03 × 3, 0.00. These 5f orbitals are found without spin–orbit coupling, which would mix them, so the real states are combinations of them.", "The electrons with a U may settle in several states, and this is the lowest that a search found in this cell.", "The crystal comes out as a metal with its U, which suits insulators: a U favours moments, and an order of charges or orbitals that would open a gap can be missed."]}, "run_times": {"relaxation_and_ground_state": ["r²SCAN+U single point, 11 runs (spin-polarised): from 47 s (20 atoms, 3×3×3 k-mesh, light settings) to 2.6 min (40 atoms, 4 k-points, light settings) on 4 vCPUs (Intel Xeon), summing to 14 min.", "r²SCAN+U single point, 3 runs (40 atoms, 16 k-points, spin-polarised, light settings): 54 s to 2.8 min each on 16 vCPUs (Intel Xeon), summing to 5.0 min.", "r²SCAN+U search for the lowest filling of the orbitals, 2 runs (spin-polarised, light settings): 90 s (40 atoms, 3 k-points) and 7.4 min (20 atoms, 2×2×2 k-mesh) on 4 vCPUs (Intel Xeon).", "r²SCAN+U relaxation, 4 runs (spin-polarised): from 65 s (20 atoms, 5×5×5 k-mesh, 2 steps) to 8.4 min (40 atoms, 108 k-points, 2 steps) on 16 vCPUs (Intel Xeon), summing to 13 min.", "r²SCAN+U single point with band energies (40 atoms, 108 k-points, bands at 54 k-points, spin-polarised): 7.8 min on 16 vCPUs (Intel Xeon).", "r²SCAN+U single point with density of states (40 atoms, 18 k-points, 144-point k-mesh for the density of states, spin-polarised): 2.4 min on 16 vCPUs (Intel Xeon).", "r²SCAN+U+SOC single point with density of states (40 atoms, 18 k-points, 144-point k-mesh for the density of states): 61 min on 16 vCPUs (Intel Xeon).", "Together these used 25 vCPU-hours."]}}